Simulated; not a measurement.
{"material": "amorphous Si₀.₈Er₀.₂O₁.₉ on GaN", "family": "amorphous insulators on GaN and silicon carbide", "design": {"channel": "GaN", "host": "Si", "guest": "Er", "share": 0.2, "nitrogen": 0}, "what": "one cell of amorphous Si₀.₈Er₀.₂O₁.₉", "formula": "Er8O76Si32", "method": "Quenched from the melt with the learned potential PET-MAD, which also gave the vibrations, and relaxed with its cell in r²SCAN (our DFT code). The gap with vibrations is from one snapshot, so its difference from the gap at rest is noisy. A gap is at Γ. It passes over one filled level for every 20 anions, and up to as many empty ones that are spread over fewer than ten atoms. The optical permittivity is from r²SCAN in VASP.", "check_against_measurements": {"summary": "Barriers for holes were compared with 18 photoemission values from three groups, mostly of simple oxides on GaN. A change of insulator within one group's values was 0.63 eV off, against 1.03 eV for predicting no change, but among the metal oxides alone it was hardly better than predicting no change. Barriers for electrons failed the same check (1.6 eV off, no better than no change), and oxynitrides, the interface's own dipole and the other properties are unchecked.", "properties": {"barrier for holes": {"bar": "missed, with an error in a change of 0.63 eV, where 0.5 was allowed and predicting no change gives 1.03", "least_change_taken_as_resolved": "0.65 eV"}}, "failed": {"barrier for electrons": "an error in a change of 1.63 eV, against a bar of 0.50 and 1.60 for predicting no change"}}, "known_limit": "Against 12 measured cases on GaN and SiC, ten of this method's conduction edges were within about 0.8 eV, as often high as low. MgO's was about 3 eV too low, and that of an oxide of Al and Ti 1.5 eV too high. So a change in the barrier for electrons between insulators was no better than predicting none. Where our DFT code holds a lanthanide's 4f shell in the core, it uses pslibrary's PAW files with an added f projector. That projector was set by agreement with VASP, so a repeat in VASP isn't wholly independent.", "caveats": ["The learned potential treated Er as Y. DFT has Er with its 4f shell in the core, so the edges leave out any 4f levels.", "By our own rule, a cell is partly crystallised if its cations' strongest Bragg peak is over half a perfect crystal's. Glassy ones have 0.15 to 0.4 of it, and some lie between.", "The hybrid's gaps of these glasses can miss those of real films by about 2 eV either way. Silica's is 9.9 eV against a measured 8.9 (Afanas'ev and Stesmans, 2000), and MgO's barriers on GaN are 2.3 eV for holes and 0.1 for electrons, against a measured 1.2 and 2.8 (Supardan and colleagues, 2019)."], "quench_ps": 13.8, "partly_crystallised": false, "density_g_cm3": 3.312, "optical_permittivity_zz": 2.33, "gap_ev": {"r2scan": 5.298, "hse06": 6.341, "dielectric_dependent_pbe0": 8.885, "dielectric_dependent_pbe0_with_vibrations": 8.566}, "cations": {"Er": {"anions_around": 6.375, "median_bond_angstrom": 2.338}, "Si": {"anions_around": 4.031, "median_bond_angstrom": 1.632}}, "largest_force_left_ev_angstrom": 0.044, "structure_from_learned_potential": {"lattice_angstrom": [[12.124, 0.0, 0.0], [0.0, 12.124, 0.0], [0.0, 0.0, 12.124]], "sites_fractional": [["O", 0.3218, 0.7879, 0.9946], ["O", 0.9829, 0.2801, 0.8171], ["O", 0.6415, 0.6928, 0.8089], ["O", 0.171, 0.3673, 0.4503], ["Si", 0.4002, 0.4968, 0.2582], ["O", 0.5581, 0.4982, 0.581], ["O", 0.2397, 0.1968, 0.0492], ["Si", 0.0697, 0.3207, 0.5235], ["Si", 0.0423, 0.2007, 0.7291], ["Si", 0.4397, 0.9086, 0.5739], ["O", 0.3342, 0.0874, 0.775], ["Er", 0.4702, 0.7366, 0.9063], ["Si", 0.1531, 0.8222, 0.2555], ["O", 0.4349, 0.1504, 0.9574], ["Si", 0.8166, 0.8943, 0.0121], ["O", 0.7924, 0.5954, 0.3933], ["Si", 0.916, 0.6951, 0.6877], ["Si", 0.4353, 0.4949, 0.8466], ["Si", 0.4668, 0.5156, 0.4822], ["Si", 0.8401, 0.6887, 0.4774], ["O", 0.1735, 0.5867, 0.4943], ["O", 0.8401, 0.2523, 0.2382], ["O", 0.7939, 0.0236, 0.9936], ["O", 0.4908, 0.0285, 0.6038], ["Si", 0.9483, 0.9086, 0.362], ["Si", 0.0854, 0.6739, 0.5431], ["O", 0.5528, 0.819, 0.0478], ["O", 0.7216, 0.7503, 0.523], ["O", 0.0732, 0.8706, 0.3549], ["O", 0.6004, 0.03, 0.1413], ["O", 0.7477, 0.5861, 0.966], ["Er", 0.5856, 0.695, 0.6325], ["O", 0.6077, 0.2946, 0.6176], ["O", 0.7149, 0.4611, 0.7224], ["O", 0.9457, 0.8772, 0.045], ["O", 0.1282, 0.9155, 0.1569], ["Si", 0.3204, 0.9167, 0.9839], ["Si", 0.7181, 0.2314, 0.5746], ["O", 0.1328, 0.0197, 0.5175], ["O", 0.2353, 0.5312, 0.0608], ["O", 0.7033, 0.9858, 0.3962], ["O", 0.7461, 0.8806, 0.1323], ["O", 0.8597, 0.819, 0.4011], ["O", 0.3437, 0.4154, 0.9113], ["O", 0.1856, 0.9402, 0.7064], ["Si", 0.4434, 0.0694, 0.8526], ["O", 0.8179, 0.402, 0.0787], ["O", 0.5701, 0.8621, 0.2648], ["O", 0.9184, 0.4555, 0.2651], ["O", 0.4557, 0.8135, 0.6624], ["O", 0.4309, 0.179, 0.1685], ["O", 0.5066, 0.0583, 0.3341], ["Si", 0.0205, 0.0891, 0.5216], ["Si", 0.0101, 0.9627, 0.1254], ["O", 0.0424, 0.6468, 0.6701], ["O", 0.2771, 0.8284, 0.2946], ["Si", 0.2391, 0.4807, 0.4482], ["O", 0.3993, 0.4215, 0.1459], ["O", 0.8698, 0.6507, 0.8059], ["O", 0.658, 0.9122, 0.6828], ["O", 0.3162, 0.9202, 0.5296], ["Er", 0.4253, 0.7529, 0.3287], ["Si", 0.5359, 0.1219, 0.2215], ["O", 0.9948, 0.0884, 0.0848], ["Er", 0.8846, 0.4319, 0.6904], ["O", 0.4818, 0.4561, 0.3603], ["O", 0.1163, 0.2713, 0.6422], ["O", 0.8443, 0.6152, 0.6031], ["O", 0.4275, 0.9409, 0.8954], ["O", 0.4577, 0.5565, 0.9753], ["O", 0.3487, 0.4685, 0.5238], ["O", 0.1094, 0.7035, 0.2211], ["O", 0.2137, 0.9708, 0.9191], ["O", 0.5135, 0.4074, 0.7819], ["Si", 0.7968, 0.5174, 0.2906], ["Si", 0.6014, 0.4127, 0.6809], ["Si", 0.3545, 0.136, 0.0652], ["Si", 0.3524, 0.4814, 0.0321], ["O", 0.7237, 0.2337, 0.4377], ["O", 0.8263, 0.2798, 0.6261], ["Er", 0.7856, 0.9188, 0.5573], ["Si", 0.6109, 0.889, 0.1373], ["O", 0.6989, 0.102, 0.6123], ["Er", 0.0936, 0.5463, 0.1588], ["O", 0.7797, 0.804, 0.926], ["Si", 0.7566, 0.6827, 0.8737], ["O", 0.6405, 0.2076, 0.2384], ["O", 0.3436, 0.0018, 0.0859], ["O", 0.1229, 0.1272, 0.8131], ["Er", 0.0785, 0.2168, 0.99], ["Si", 0.5815, 0.9519, 0.371], ["O", 0.7675, 0.5836, 0.1793], ["Si", 0.8251, 0.5402, 0.0637], ["O", 0.9811, 0.1067, 0.6501], ["O", 0.2736, 0.4985, 0.3171], ["O", 0.0236, 0.3319, 0.1207], ["O", 0.9522, 0.5709, 0.0562], ["O", 0.0266, 0.2072, 0.4602], ["O", 0.1451, 0.7934, 0.5521], ["O", 0.4321, 0.6186, 0.2232], ["Si", 0.1917, 0.9144, 0.575], ["O", 0.5105, 0.8774, 0.4585], ["O", 0.9315, 0.0085, 0.4568], ["O", 0.9261, 0.9699, 0.2407], ["Si", 0.6027, 0.0313, 0.6789], ["Si", 0.7255, 0.281, 0.3154], ["Er", 0.7917, 0.0788, 0.1584], ["O", 0.9792, 0.6747, 0.464], ["O", 0.7136, 0.4122, 0.3101], ["O", 0.9843, 0.4162, 0.5458], ["Si", 0.9054, 0.3564, 0.1709], ["O", 0.4706, 0.6482, 0.4724], ["O", 0.9026, 0.8212, 0.6558], ["O", 0.5616, 0.0858, 0.7941], ["O", 0.4269, 0.6056, 0.7755], ["Si", 0.2159, 0.0289, 0.7993]]}, "structure_after_r2scan": {"lattice_angstrom": [[12.383, -0.1, 0.186], [-0.1, 11.796, 0.104], [0.186, 0.104, 11.854]], "sites_fractional": [["O", 0.3107, 0.7847, 0.9849], ["O", 0.9896, 0.2957, 0.7963], ["O", 0.6327, 0.696, 0.8073], ["O", 0.1736, 0.3903, 0.4271], ["Si", 0.4211, 0.5043, 0.2667], ["O", 0.561, 0.4906, 0.5906], ["O", 0.2456, 0.2065, 0.0537], ["Si", 0.078, 0.3322, 0.507], ["Si", 0.0576, 0.214, 0.7162], ["Si", 0.4382, 0.9048, 0.5798], ["O", 0.3465, 0.1095, 0.7779], ["Er", 0.4585, 0.7427, 0.8927], ["Si", 0.1467, 0.8029, 0.2465], ["O", 0.4422, 0.1536, 0.9669], ["Si", 0.8054, 0.9005, 0.0193], ["O", 0.8097, 0.5836, 0.4033], ["Si", 0.9145, 0.7023, 0.697], ["Si", 0.4371, 0.4904, 0.8523], ["Si", 0.468, 0.5057, 0.4964], ["Si", 0.8499, 0.6834, 0.4852], ["O", 0.1835, 0.5975, 0.5165], ["O", 0.826, 0.2448, 0.2305], ["O", 0.7968, 0.0358, 0.0267], ["O", 0.4906, 0.0279, 0.6063], ["Si", 0.9572, 0.9063, 0.3589], ["Si", 0.0879, 0.6814, 0.5556], ["O", 0.5414, 0.816, 0.0369], ["O", 0.7283, 0.7413, 0.527], ["O", 0.078, 0.8674, 0.3485], ["O", 0.5876, 0.0228, 0.1461], ["O", 0.7332, 0.6035, 0.9761], ["Er", 0.5815, 0.7004, 0.6316], ["O", 0.6119, 0.2844, 0.6278], ["O", 0.7213, 0.4516, 0.7287], ["O", 0.9299, 0.867, 0.0406], ["O", 0.1183, 0.8871, 0.1382], ["Si", 0.3117, 0.9175, 0.9815], ["Si", 0.7189, 0.2263, 0.5735], ["O", 0.1438, 0.0294, 0.4979], ["O", 0.2269, 0.5195, 0.0671], ["O", 0.7006, 0.975, 0.3711], ["O", 0.7281, 0.8687, 0.137], ["O", 0.8663, 0.8161, 0.4022], ["O", 0.3447, 0.4077, 0.9191], ["O", 0.2035, 0.9647, 0.6951], ["Si", 0.4487, 0.077, 0.8562], ["O", 0.8063, 0.4074, 0.0736], ["O", 0.551, 0.8477, 0.2657], ["O", 0.9153, 0.4476, 0.2554], ["O", 0.4456, 0.8126, 0.6784], ["O", 0.4214, 0.1749, 0.1819], ["O", 0.5017, 0.0485, 0.3461], ["Si", 0.0308, 0.095, 0.5102], ["Si", 0.0086, 0.9505, 0.1106], ["O", 0.0403, 0.6592, 0.6859], ["O", 0.27, 0.8062, 0.2775], ["Si", 0.2494, 0.4973, 0.4573], ["O", 0.3956, 0.4273, 0.1577], ["O", 0.8592, 0.6711, 0.8179], ["O", 0.6488, 0.898, 0.6727], ["O", 0.3244, 0.9152, 0.5182], ["Er", 0.4091, 0.7395, 0.3402], ["Si", 0.5256, 0.1165, 0.2281], ["O", 0.0242, 0.0747, 0.0596], ["Er", 0.8869, 0.4227, 0.6881], ["O", 0.4872, 0.4455, 0.372], ["O", 0.134, 0.2804, 0.6218], ["O", 0.8528, 0.6117, 0.6144], ["O", 0.4211, 0.9445, 0.8931], ["O", 0.446, 0.5627, 0.9783], ["O", 0.3478, 0.4601, 0.5379], ["O", 0.0936, 0.6807, 0.2295], ["O", 0.215, 0.981, 0.9135], ["O", 0.5214, 0.4008, 0.7979], ["Si", 0.8024, 0.5172, 0.2914], ["Si", 0.6079, 0.406, 0.6921], ["Si", 0.3527, 0.1378, 0.0719], ["Si", 0.3459, 0.4794, 0.0395], ["O", 0.7176, 0.228, 0.4345], ["O", 0.8283, 0.2742, 0.6158], ["Er", 0.785, 0.9138, 0.5507], ["Si", 0.5952, 0.8778, 0.1346], ["O", 0.7016, 0.0906, 0.6074], ["Er", 0.0733, 0.5371, 0.1398], ["O", 0.7573, 0.8298, 0.9191], ["Si", 0.742, 0.6993, 0.8765], ["O", 0.6282, 0.2055, 0.2417], ["O", 0.3331, 0.9998, 0.0882], ["O", 0.1375, 0.1486, 0.8063], ["Er", 0.0929, 0.2175, 0.9867], ["Si", 0.5764, 0.9381, 0.3688], ["O", 0.7785, 0.5956, 0.1841], ["Si", 0.819, 0.5495, 0.0595], ["O", 0.9989, 0.1128, 0.6435], ["O", 0.3066, 0.5442, 0.3375], ["O", 0.0087, 0.3285, 0.103], ["O", 0.9443, 0.574, 0.0355], ["O", 0.0352, 0.2161, 0.4438], ["O", 0.1431, 0.8067, 0.5573], ["O", 0.473, 0.6231, 0.2296], ["Si", 0.2005, 0.9269, 0.565], ["O", 0.5185, 0.8625, 0.4711], ["O", 0.9396, 0.01, 0.4532], ["O", 0.9301, 0.9669, 0.2345], ["Si", 0.6016, 0.0233, 0.6776], ["Si", 0.7154, 0.281, 0.3109], ["Er", 0.7707, 0.0564, 0.1991], ["O", 0.9879, 0.6768, 0.4731], ["O", 0.7107, 0.4153, 0.3068], ["O", 0.9901, 0.4208, 0.542], ["Si", 0.8925, 0.3504, 0.1577], ["O", 0.4702, 0.6425, 0.4859], ["O", 0.8989, 0.8287, 0.6506], ["O", 0.5678, 0.0817, 0.7961], ["O", 0.4309, 0.5988, 0.7703], ["Si", 0.2284, 0.0488, 0.7947]]}, "run_times": ["r²SCAN and HSE06 on the channel's crystal in our DFT code (4 atoms): 11 s on 16 vCPUs (Intel Xeon).", "melt, quench and vibrations of the glass with PET-MAD, 6 runs (116 atoms): 2,197 to 2,399 s each on 4 vCPUs (AMD EPYC).", "r²SCAN relaxation of the glass in our DFT code, 6 runs (116 atoms): 163 to 704 s each on 16 vCPUs (AMD EPYC, Intel Xeon).", "levels of the glass in our DFT code, once with HSE06 and twice with dielectric-dependent PBE0, 6 runs (116 atoms): 194 to 747 s each on 16 vCPUs (AMD EPYC, Intel Xeon).", "melt and quench of the insulator on the channel with PET-MAD, 10 runs (293 atoms): 1,230 to 1,949 s each on 16 vCPUs (AMD EPYC).", "r²SCAN relaxation of the stack in our DFT code, 10 runs (383 atoms): 354 to 1,063 s each on 16 vCPUs (AMD EPYC, Intel Xeon)."]}